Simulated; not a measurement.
{"formula": "K2TcBr2Cl4", "space_group": "C2/m", "property": "relaxed structure and formation energy", "method": {"name": "r²SCAN+rVV10", "program": "dft"}, "notes": ["The hull is built from a list of measured and predicted phases of these elements, in the same method. Most of those were relaxed by a learned potential and then loosely by DFT, which in a few left the potential's cell as it was.", "In our tests the cohesive energies of 22 transition metals missed by 0.4 eV per atom on average, and a compound carries its elements' errors in proportion.", "The density takes Tc's mass number as 98.", "The formation energy is relative to bcc K, hcp Tc, solid Br₂ and Cl₂ molecules.", "Our list of phases has no other structure of this formula, so none was compared.", "Technetium has no stable isotope, so this crystal is radioactive.", "Its gap is called direct or indirect in the zone of the magnetic cell, which is twice as large as the crystal's primitive cell and folds its bands.", "Without a U, the gap in r²SCAN+rVV10 of a compound with moments on an open d shell can be several times too narrow.", "r²SCAN+rVV10 can choose the wrong magnetic order, or give one to a crystal that really has none."], "values": {"formation_energy_eV_per_atom": -1.561, "energy_above_hull_meV_per_atom": 4, "cohesive_energy_eV_per_atom": 3.42, "band_gap_eV": 1.98, "gap_is_direct": false, "least_direct_gap_eV": 2.06, "density_g_per_cm3": 3.24, "volume_Å3_per_atom": 27.19, "magnetic_order": "antiferromagnetic", "kind_of_order_is_decided_in_this_method": true, "net_moment_μB_per_formula_unit": 0.0, "dimensions_of_bonding": 3, "is_polar": false, "nearest_neighbours_Å": {"Tc–Cl": 2.36, "Tc–Br": 2.52, "K–Cl": 3.29}, "neighbours": {"K": "8 Cl (4 at 3.29, 2 at 3.74 and 2 at 3.77 Å) and 4 Br (1 at 3.33, 2 at 3.51 and 1 at 3.71 Å) [KCl₈Br₄ cuboctahedron]", "Tc": "4 Cl at 2.36 Å and 2 Br at 2.52 Å [TcCl₄Br₂ octahedron]", "Br": "1 Tc at 2.52 Å and 4 K (1 at 3.33, 2 at 3.51 and 1 at 3.71 Å)", "Cl": "1 Tc at 2.36 Å and 4 K (2 at 3.29, 1 at 3.74 and 1 at 3.77 Å)"}, "lowest_mixture_of_other_formulas": [{"formula": "K2TcCl6", "space_group": "Fm-3m", "share_of_atoms": 0.667, "formation_energy_eV_per_atom": -1.712, "structure_is_from": "the Materials Project"}, {"formula": "K2TcBr6", "space_group": "P2_1/c", "share_of_atoms": 0.333, "formation_energy_eV_per_atom": -1.272, "structure_is_by_analogy": true}], "energy_above_that_mixture_meV_per_atom": 4}, "structure": {"cell": {"a": 12.215, "b": 6.951, "c": 7.034, "beta": 124.98}, "sites": [["K", "4i", 0.2491, 0, 0.7685], ["Tc", "2a", 0, 0, 0], ["Br", "4i", 0.2493, 0, 0.2958], ["Cl", "8j", 0.0228, 0.2394, 0.7871]], "relaxed_in": "r²SCAN+rVV10", "before_relaxation": {"source": "a calculated one from the Alexandria database", "space_group": "C2/m", "cell": {"a": 12.521, "b": 7.206, "c": 7.37, "beta": 124.57}, "sites": [["K", "4i", 0.2525, 0, 0.7742], ["Tc", "2a", 0, 0, 0], ["Br", "4i", 0.2415, 0, 0.3016], ["Cl", "8j", 0.033, 0.2328, 0.8077]]}}, "notes_on_the_results": {"notes": ["DFT reaches this structure both by itself and after a learned potential has taken the relaxation's first steps. No distortion of lower symmetry was looked for, except any that an order of spins or orbitals brings, so the crystal may be unstable against one."], "on_the_method": {"known_error": "On compounds with a large volume per atom in our tests, it missed measured formation enthalpies by 0.06 eV per atom and volumes by 1.7% on average. Its competing phases and elements may have used any of our builds. Put on one zero, their energies agreed within 0.13 meV per atom in nine of ten, but about one magnetic run in fifty ended in another state."}}, "run_times": {"relaxation_and_ground_state": ["The learned potential PET-MAD, first guess at the structure, which DFT may not use (9 atoms): 18 s on 4 vCPUs (AMD EPYC).", "r²SCAN+rVV10 single point, 11 runs: from 4 s (9 atoms, 3×3×3 k-mesh, light settings) to 23 s (9 atoms, 36 k-points, spin-polarised, light settings) on 4 vCPUs (Intel Xeon), summing to 2.3 min.", "r²SCAN+rVV10 single point, 5 runs (spin-polarised): from 5 s (18 atoms, 18 k-points, light settings) to 10 s (9 atoms, 162 k-points) on 16 vCPUs, summing to 39 s.", "r²SCAN+rVV10 relaxation, 2 runs (9 atoms, spin-polarised): 6 s (3×3×3 k-mesh, 5 steps) and 15 s (48 k-points, 7 steps) on 16 vCPUs.", "r²SCAN+rVV10 single point with band energies, 2 runs (18 atoms, 90 k-points, spin-polarised): 41 s (bands at 65 k-points) and 55 s (bands at 30 k-points) on 16 vCPUs (Intel Xeon).", "Together these used 52 vCPU-minutes."]}}